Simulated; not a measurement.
{"formula": "CoZnSb", "space_group": "F-43m", "property": "Mössbauer parameters", "of": {"nucleus": "121Sb"}, "method": {"name": "r²SCAN", "program": "our DFT code", "known_error": "In our tests its isomer shifts missed 16 measured ones by 0.5 mm/s on average, and its quadrupole couplings missed 83 measured ones of various elements, three of them Sb's, by 10% in the median."}, "notes": ["The parameters are for atoms at rest. Velocities are for the γ ray of 37.13 keV.", "The isomer shift is against InSb, from the density at the nucleus by a straight line that is fitted to the measured shifts of 16 sites. In our tests that line put InSb itself at +0.47 mm/s, and not at zero. How well it ranks similar crystals hasn't been tested.", "The values leave out spin–orbit coupling.", "The remaining notes are on the crystal's structure and ground state.", "r²SCAN puts the magnetic metals Cr, Fe and Co too low in energy beside many of their compounds, so one that has been made can seem unstable, most of all where that element is among its competing phases."], "structure": {"cell": {"a": 5.845}, "sites": [["Co", "4a", 0, 0, 0], ["Zn", "4c", 0.25, 0.25, 0.25], ["Sb", "4d", 0.75, 0.75, 0.75]], "relaxed_in": "r²SCAN", "starting_structure": "a calculated one from the Open Quantum Materials Database"}, "values": {"sites": {"Sb": {"isomer_shift_mm_per_s": 1.77, "quadrupole_coupling_mm_per_s": 0}}}, "ground_state": {"method": "r²SCAN", "program": "our DFT code", "energy_above_hull_meV_per_atom": 113, "magnetic_order": "none"}, "repeats": [{"of": "a Mössbauer calculation", "report": ["Mössbauer parameters of ¹²¹Sb, by VASP in r²SCAN, for the crystal at rest and without moments. Every atom is held where it was in our DFT code's calculation of the quadrupole splitting.", "Sb: no quadrupole splitting.", "By ABINIT in r²SCAN, with every atom held where it was in our DFT code's calculation, the isomer shift of ¹²¹Sb is +1.87 mm/s at Sb. ABINIT freezes the core electrons, so it has a straight-line calibration of its own, which misses 16 measured sites by 0.62 mm/s on average.", "ABINIT's shift is for our DFT code's structure, and comes from a line of its own, fitted to nearly the same measured crystals. The number of sites follows from the structure, which the repeat holds, so it isn't checked."]}], "notes_on_the_results": {"notes": ["By Löwdin's projections, Sb's valence shell holds 1.69 s and 3.87 p electrons. These counts move charge from anions to cations, so they compare only between sites with like neighbours, and to about 0.03 electron. In a few test crystals an s electron was worth about −19 mm/s of shift, and a p electron +1."]}, "run_times": {"this_property": ["Our DFT code, r²SCAN single point with electric field gradients, 2 runs (3 atoms): 15 s (20×20×20 k-mesh) and 29 s (27×27×27 k-mesh) on 4 vCPUs (AMD EPYC).", "Our DFT code, r²SCAN single point (3 atoms, 16×16×16 k-mesh): 12 s on 4 vCPUs (AMD EPYC).", "Together these used 3.7 vCPU-minutes."]}}